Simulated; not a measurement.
{"formula": "AgCd2GaSe4", "space_group": "I-42m", "property": "infrared spectrum", "method": {"name": "r²SCAN+rVV10, from the harmonic vibrations at Γ and the Born charges, with the response to a field in r²SCAN", "program": "dft", "known_error": "In our tests of r²SCAN on 200 measured infrared and Raman lines of 41 crystals, half of the frequencies were within 1.6% and nine in ten within 7%, soft ones worst, but no intensity was compared with a measurement."}, "notes": ["By symmetry, the optical modes are 2A1 + 2B1, seen in Raman spectra alone; 4B2 + 6E, seen in both Raman and infrared spectra; and A2, seen in neither.", "The lines are at their harmonic, transverse frequencies. Stability away from Γ wasn't calculated. Only some are described one by one, mostly the strongest. Intensities are areas, averaged over directions and for a mole of the formula as it's written. A relative one has the largest as 100. Brackets give the direction of the field that is absorbed. Only the main shares of the kinetic energy are given. A line with no motion named may still stretch bonds.", "The remaining notes are on the crystal's structure and ground state.", "r²SCAN+rVV10 puts Cu's and Ag's filled d levels too high, so such a compound's gap is typically 0.6 to 1.1 eV too narrow, and can close."], "caution": "Some of these results are doubtful; see the notes after them.", "values": {"infrared_active_lines": 10, "strongest_line_cm-1": 185, "its_intensity_km_per_mol": 394, "total_intensity_km_per_mol": 1288, "highest_polar_longitudinal_frequency_cm-1": 258, "lines": [{"frequency_cm-1": 29, "symmetry": "E (⊥ c)", "relative_intensity": 0, "raman_active": true, "kinetic_energy": "Ag 39%, Cd 30%, Se 30%"}, {"frequency_cm-1": 70, "symmetry": "E (⊥ c)", "relative_intensity": 2, "raman_active": true, "kinetic_energy": "Cd 53%, Se 28%, Ga 18%"}, {"frequency_cm-1": 125, "symmetry": "E (⊥ c)", "relative_intensity": 25, "raman_active": true, "kinetic_energy": "Ag 40%, Cd 27%, Se 23%"}, {"frequency_cm-1": 156, "symmetry": "B2 (∥ c)", "relative_intensity": 56, "raman_active": true, "kinetic_energy": "Cd 50%, Se 47%"}, {"frequency_cm-1": 185, "symmetry": "E (⊥ c)", "relative_intensity": 100, "raman_active": true, "kinetic_energy": "Se 66%, Cd 29%"}, {"frequency_cm-1": 237, "symmetry": "B2 (∥ c)", "relative_intensity": 52, "raman_active": true, "kinetic_energy": "Ga 52%, Se 48%", "motion": "stretches Ga–Se"}, {"frequency_cm-1": 242, "symmetry": "E (⊥ c)", "relative_intensity": 90, "raman_active": true, "kinetic_energy": "Ga 54%, Se 46%", "motion": "stretches Ga–Se"}], "all_absorbing_lines_cm-1": [29, 51, 70, 125, 146, 156, 175, 185, 237, 242], "their_relative_intensities": [0, 0, 2, 25, 1, 56, 0, 100, 52, 90]}, "structure": {"cell": {"a": 6.056, "c": 11.52}, "sites": [["Ag", "2a", 0, 0, 0], ["Cd", "4d", 0, 0.5, 0.25], ["Ga", "2b", 0, 0, 0.5], ["Se", "8i", 0.2333, 0.2333, 0.383]], "relaxed_in": "r²SCAN+rVV10", "starting_structure": "a calculated one from the Alexandria database"}, "ground_state": {"method": "r²SCAN+rVV10", "program": "dft", "energy_above_hull_meV_per_atom": 2, "magnetic_order": "none"}, "notes_on_the_results": {"notes": ["The second strongest line, at 242 cm⁻¹, is 90% as strong as the strongest, so a small error could make them change places.", "The Born charges, as means over directions and each element's atoms, are 1.18 for Ag, 2.28 for Cd, 2.64 for Ga and −2.10 for Se."]}, "run_times": {"this_property": ["r²SCAN+rVV10 finite-difference Γ-point phonons with their ground state (8 atoms, 5×5×5 k-mesh): 1.7 min on 16 vCPUs (AMD EPYC).", "r²SCAN DFPT permittivity and Born charges with their ground state (8 atoms, 5×5×5 k-mesh, 10×10×10 k-mesh for the field's response in a reduced basis): 5.2 min on 16 vCPUs (AMD EPYC).", "Together these used 1.8 vCPU-hours."]}}